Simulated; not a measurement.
{"formula": "SrFeO2Br", "space_group": "C2/m", "property": "magnetic ground state among collinear orders", "method": {"name": "r²SCAN+U (U = 2.5 eV on Fe)", "program": "dft", "known_error": "On oxides and halides with a U in our tests, it told rightly whether a magnet has a net moment or is an antiferromagnet in 158 of 184, missed measured ordered moments by 0.3 μB on average, and gave an order to 10 of 11 that really have none. Its competing phases and elements may have used any of our builds. Put on one zero, their energies agreed within 0.13 meV per atom in nine of ten, but about one magnetic run in fifty ended in another state."}, "notes": ["The moments are spins alone, and a site's is that within a sphere whose radius is about 0.4 of its atom's shortest bond.", "A label such as O1 counts that element's sites, in the structure's order.", "In our tests on oxides, the gap in r²SCAN with a U missed measured ones by 0.5 eV on average, and was about as often too wide as too narrow."], "caution": "Some of these results are doubtful; see the notes after them.", "structure": {"cell": {"a": 10.238, "b": 3.959, "c": 9.675, "beta": 102.49}, "sites": [["Sr", "4i", 0.1024, 0, 0.2764], ["Fe", "4i", 0.3622, 0, 0.9996], ["O", "4i", 0.183, 0, 0.0432], ["O", "4i", 0.4783, 0, 0.8573], ["Br", "4i", 0.1629, 0, 0.6241]], "relaxed_in": "r²SCAN+U (U = 2.5 eV on Fe)", "starting_structure": "a calculated one, made by putting other elements into a structure from the Materials Project or the Crystallography Open Database and relaxing it with the learned potential PET-OMat"}, "values": {"magnetic_order": "antiferromagnetic", "kind_of_order_is_decided_in_this_method": true, "net_moment_μB_per_formula_unit": 0.0, "site_moments_μB": {"Fe": [3.82, -3.82], "O1": [0.11, -0.11], "O2": [0.05, -0.05]}, "list_of_orders": [{"order": "spins opposed in all of the Fe–Fe pairs at 2.86 Å, half at 3.02 Å, all at 3.96 Å, all at 7.43 Å and none at 9.47 Å", "energy_meV_per_magnetic_atom": -84}, {"order": "the ground state's order (spins opposed in all of the Fe–Fe pairs at 2.86 Å, half at 3.02 Å, all at 3.96 Å, none at 7.43 Å and all at 9.47 Å)", "energy_meV_per_magnetic_atom": -84}, {"order": "spins opposed in all of the Fe–Fe pairs at 2.86 Å, half at 3.02 Å, all at 3.96 Å, none at 7.43 Å and none at 9.47 Å", "energy_meV_per_magnetic_atom": -84}, {"order": "spins opposed in none of the Fe–Fe pairs at 2.86 Å, half at 3.02 Å, all at 3.96 Å, all at 7.43 Å and none at 9.47 Å", "energy_meV_per_magnetic_atom": -71}, {"order": "parallel spins", "energy_meV_per_magnetic_atom": 0}]}, "ground_state": {"method": "r²SCAN+U", "program": "dft", "energy_above_hull_meV_per_atom": 19}, "notes_on_the_results": {"notes": ["By their coarse meshes of k-points, the list's energies can be several meV off.", "Spins are opposed in all of the Fe–Fe pairs at 2.82 Å and in half at 3.03 Å. The spins form (110) layers 1.0 to 2.7 Å apart, two up and two down. The pairs that O bridges at over 140° are Fe–O–Fe at 3.96 Å (149°), all opposed.", "This is the lowest state found from 14 collinear starts. The list's distances and energies, per Fe, are from rougher runs with fewer k-points, on the structure relaxed from parallel spins. With the two compared states relaxed and with the full k-points, this state lies 93 meV per Fe below parallel spins. The list leaves out further states, from −71 up.", "In its magnetic order, a distortion shifts atoms by up to 0.01 Å, which is averaged out in the structure that is given."]}}